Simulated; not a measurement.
{"formula": "K4CuNi3F12", "space_group": "I4/mmm", "property": "relaxed structure and formation energy", "method": {"name": "r²SCAN+U (U = 3 eV on Cu and 2.4 eV on Ni)", "program": "dft", "known_error": "On oxides, oxysalts and halides of mono- and divalent Cu in our tests, each left out of the fit of its elements' energies, it missed measured formation enthalpies by 0.02 eV per atom on average. Its competing phases and elements may have used any of our builds. Put on one zero, their energies agreed within 0.13 meV per atom in nine of ten, but about one magnetic run in fifty ended in another state."}, "notes": ["A learned potential took the relaxation's first steps, and DFT finished it. No distortion of lower symmetry was looked for, except any that an order of spins or orbitals brings, so the crystal may be unstable against one.", "The hull is built from a list of measured and predicted phases of these elements, in the same method. Most of those were relaxed by a learned potential and then loosely by DFT, which in a few left the potential's cell as it was.", "The energies of the metals with a U, and of O₂, F₂ and Cl₂, each have a shift that is fitted to measured formation enthalpies.", "In our tests on fluorides of Cr and Co, the method favoured the metal's higher valence by about 0.2 eV per metal atom, which bears on the energy above the hull.", "A label such as Ni1 counts that element's sites, in the structure's order.", "The formation energy is relative to bcc K, Cu's fitted energy, Ni's fitted energy and F₂'s fitted energy.", "Our list of phases has no other structure of this formula, so none was compared.", "In our tests on five chlorides and bromides, the gap in r²SCAN with a U was up to 1.5 eV too narrow. We have tested no fluoride, whose gap may be several eV too narrow.", "r²SCAN+U can choose the wrong magnetic order, or give one to a crystal that really has none.", "Where Cu is beyond divalent, the gap and the moments can be false: r²SCAN with a U gave both to LaCuO₃, whose films are paramagnetic metals (Wang et al., arXiv:2504.07369, 2025).", "With a U, an order of the d orbitals can distort a crystal far more than it really does."], "caution": "Some of these results are doubtful; see the notes after them.", "structure": {"cell": {"a": 7.957, "c": 8.173}, "sites": [["K", "8f", 0.25, 0.25, 0.25], ["Cu", "2a", 0, 0, 0], ["Ni", "2b", 0, 0, 0.5], ["Ni", "4c", 0, 0.5, 0], ["F", "4d", 0, 0.5, 0.25], ["F", "4e", 0, 0, 0.2604], ["F", "8i", 0.2459, 0, 0], ["F", "8j", 0.2472, 0.5, 0]], "relaxed_in": "r²SCAN+U (U = 3 eV on Cu and 2.4 eV on Ni)", "before_relaxation": {"source": "a calculated one from the Alexandria database", "space_group": "Im-3m", "cell": {"a": 8.145}, "sites": [["K", "8c", 0.25, 0.25, 0.25], ["Cu", "2a", 0, 0, 0], ["Ni", "6b", 0, 0.5, 0.5], ["F", "12d", 0.25, 0, 0.5], ["F", "12e", 0.2507, 0, 0]]}}, "values": {"formation_energy_eV_per_atom": -2.602, "energy_above_hull_meV_per_atom": 8, "band_gap_eV": 2.13, "density_g_per_cm3": 4.0, "volume_Å3_per_atom": 12.94, "magnetic_order": "antiferromagnetic", "kind_of_order_is_decided_in_this_method": true, "net_moment_μB_per_formula_unit": 0.0, "dimensions_of_bonding": 3, "is_polar": false, "nearest_neighbours_Å": {"Cu–F": 1.96, "Ni–F": 1.96, "K–F": 2.81}, "neighbours": {"K": "12 F (4 at 2.81 and 8 at 2.85 Å) [KF₁₂ cuboctahedron]", "Cu": "6 F (4 at 1.96 and 2 at 2.13 Å) [CuF₆ octahedron]", "Ni1 and Ni2": "6 F at 1.96 to 2.04 Å [NiF₆ octahedron]", "F1 and F4": "2 Ni at 1.97 to 2.04 Å (180° apart) and 4 K at 2.81 to 2.85 Å", "F2 and F3": "1 Ni at 1.96 to 2.02 Å, 1 Cu at 1.96 to 2.13 Å (Ni–F–Cu 180°) and 4 K at 2.81 to 2.85 Å"}, "shortest_distances_of_other_pairs_Å": {"K–Cu": 3.48, "K–Ni": 3.48, "K–K": 3.98, "Cu–Ni": 3.98, "Ni–Ni": 3.98}, "lowest_mixture_of_other_formulas": [{"formula": "KNiF3", "space_group": "Pm-3m", "share_of_atoms": 0.75, "formation_energy_eV_per_atom": -2.675, "structure_is_from": "the Materials Project"}, {"formula": "KCuF3", "space_group": "I4/mcm", "share_of_atoms": 0.25, "formation_energy_eV_per_atom": -2.417, "structure_is_from": "the Materials Project"}], "energy_above_that_mixture_meV_per_atom": 8}, "notes_on_the_results": {"notes": ["The crystal's relaxation began in space group Im-3m with 20 atoms in the primitive cell, and didn't keep that symmetry.", "Through its 6 F, Cu shares corners with 6 Ni. Through its 6 F, each Ni shares corners with 2 Cu and 4 Ni (Ni–F–Ni 180°). That count leaves out K.", "Occupations of the d shells' natural orbitals, out of 1 for each spin, with U = 3 eV on Cu and 2.4 eV on Ni: Cu, majority 1.00 × 3, 0.99 × 2 and minority 1.00 × 3, 0.99, 0.20; Ni2, majority 1.00 × 3, 0.99 × 2 and minority 1.00 × 3, 0.11, 0.10; Ni1, majority 1.00 × 3, 0.99 × 2 and minority 1.00 × 3, 0.11, 0.10.", "The electrons with a U may settle in several states, and this is the lowest that a search found in this cell. The orbitals with a U have less symmetry than the starting structure, and the atoms were free to follow.", "Whether the band gap is direct is left open, since the calculated cell, of 40 atoms, is nearly 8 copies of a smaller one, whose bands it folds together."]}, "run_times": {"relaxation_and_ground_state": ["The learned potential PET-OMat, first guess at the structure, which DFT may not use (20 atoms): 10 s on 4 vCPUs (AMD EPYC).", "r²SCAN+U single point, 2 runs (20 atoms, 32 k-points, spin-polarised): 56 to 58 s each on 4 vCPUs (Intel Xeon).", "r²SCAN+U search for the lowest filling of the orbitals, 3 runs (spin-polarised, light settings): from 40 s (40 atoms, 8 k-points) to 6.2 min (20 atoms, 3×3×3 k-mesh) on 4 vCPUs (Intel Xeon), summing to 9.3 min.", "r²SCAN+U single point, 22 runs: from 9 s (20 atoms, 3×3×3 k-mesh, light settings) to 86 s (40 atoms, 16 k-points, spin-polarised, light settings) on 4 vCPUs (Intel Xeon), summing to 14 min.", "r²SCAN+U single point, 2 runs (40 atoms, 3×3×3 k-mesh, spin-polarised, light settings): 5 to 18 s each on 16 vCPUs.", "r²SCAN+U relaxation (20 atoms, 32 k-points, spin-polarised, 5 steps): 43 s on 4 vCPUs (Intel Xeon).", "r²SCAN+U relaxation, 4 runs (spin-polarised): from 22 s (20 atoms, 32 k-points, 7 steps) to 25 s (20 atoms, 192 k-points, 2 steps) on 16 vCPUs, summing to 94 s.", "r²SCAN+U single point with band energies, 2 runs (40 atoms, 5×5×5 k-mesh, spin-polarised): 20 s (bands at 30 k-points) and 31 s (bands at 6 k-points) on 16 vCPUs.", "Together these used 2.5 vCPU-hours."]}}